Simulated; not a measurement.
{"material": "amorphous Zr₀.₇Si₀.₃O₁.₇₁N₀.₁₉ on 4H-SiC", "family": "amorphous insulators on GaN and silicon carbide", "design": {"channel": "4H-SiC", "host": "Zr", "guest": "Si", "share": 0.3, "nitrogen": 0.1}, "what": "one cell of amorphous Zr₀.₇Si₀.₃O₁.₇₁N₀.₁₉", "formula": "Zr25N6O63Si11", "method": "Quenched from the melt with the learned potential PET-MAD, which also gave the vibrations, and relaxed with its cell in r²SCAN (our DFT code). The gap with vibrations is from one snapshot, so its difference from the gap at rest is noisy. A gap is at Γ. It passes over one filled level for every 20 anions, and up to as many empty ones that are spread over fewer than ten atoms. The optical permittivity is from r²SCAN in VASP.", "check_against_measurements": {"summary": "Barriers for holes were compared with 18 photoemission values from three groups, mostly of simple oxides on GaN. A change of insulator within one group's values was 0.63 eV off, against 1.03 eV for predicting no change, but among the metal oxides alone it was hardly better than predicting no change. Barriers for electrons failed the same check (1.6 eV off, no better than no change), and oxynitrides, the interface's own dipole and the other properties are unchecked.", "properties": {"barrier for holes": {"bar": "missed, with an error in a change of 0.63 eV, where 0.5 was allowed and predicting no change gives 1.03", "least_change_taken_as_resolved": "0.65 eV"}}, "failed": {"barrier for electrons": "an error in a change of 1.63 eV, against a bar of 0.50 and 1.60 for predicting no change"}}, "known_limit": "Against 12 measured cases on GaN and SiC, ten of this method's conduction edges were within about 0.8 eV, as often high as low. MgO's was about 3 eV too low, and that of an oxide of Al and Ti 1.5 eV too high. So a change in the barrier for electrons between insulators was no better than predicting none.", "caveats": ["By our own rule, a cell is partly crystallised if its cations' strongest Bragg peak is over half a perfect crystal's. Glassy ones have 0.15 to 0.4 of it, and some lie between.", "The hybrid's gaps of these glasses can miss those of real films by about 2 eV either way. Silica's is 9.9 eV against a measured 8.9 (Afanas'ev and Stesmans, 2000), and MgO's barriers on GaN are 2.3 eV for holes and 0.1 for electrons, against a measured 1.2 and 2.8 (Supardan and colleagues, 2019)."], "quench_ps": 13.8, "partly_crystallised": false, "density_g_cm3": 4.388, "optical_permittivity_zz": 4.004, "gap_ev": {"r2scan": 3.967, "hse06": 4.896, "dielectric_dependent_pbe0": 5.654, "dielectric_dependent_pbe0_with_vibrations": 5.5}, "cations": {"Si": {"anions_around": 4.0, "median_bond_angstrom": 1.631}, "Zr": {"anions_around": 6.4, "median_bond_angstrom": 2.128}}, "largest_force_left_ev_angstrom": 0.153, "structure_from_learned_potential": {"lattice_angstrom": [[11.261, 0.0, 0.0], [0.0, 11.261, 0.0], [0.0, 0.0, 11.261]], "sites_fractional": [["O", 0.0044, 0.6514, 0.1253], ["Si", 0.7494, 0.4947, 0.6677], ["Zr", 0.1089, 0.69, 0.8601], ["O", 0.2121, 0.6554, 0.0111], ["Si", 0.2359, 0.1326, 0.6669], ["O", 0.8612, 0.6995, 0.8355], ["N", 0.09, 0.4077, 0.6793], ["Si", 0.5519, 0.8246, 0.5553], ["O", 0.9971, 0.8001, 0.4677], ["O", 0.1476, 0.7111, 0.3079], ["Zr", 0.1049, 0.5017, 0.1223], ["O", 0.9363, 0.4127, 0.1344], ["O", 0.4134, 0.4941, 0.9849], ["Zr", 0.3842, 0.6737, 0.1], ["O", 0.027, 0.9336, 0.2127], ["O", 0.1353, 0.4262, 0.2818], ["O", 0.8676, 0.3096, 0.9282], ["O", 0.5014, 0.828, 0.0878], ["O", 0.4806, 0.9325, 0.3366], ["Zr", 0.9123, 0.2332, 0.0899], ["O", 0.5517, 0.6702, 0.9312], ["O", 0.8154, 0.564, 0.5571], ["Zr", 0.845, 0.9826, 0.1814], ["O", 0.2096, 0.2301, 0.5635], ["O", 0.1395, 0.1697, 0.7733], ["O", 0.6947, 0.1019, 0.753], ["O", 0.4125, 0.7947, 0.5441], ["Zr", 0.7937, 0.2369, 0.3844], ["O", 0.0402, 0.5753, 0.4859], ["O", 0.0752, 0.2021, 0.184], ["O", 0.3611, 0.3485, 0.313], ["Zr", 0.379, 0.0415, 0.8745], ["Zr", 0.5926, 0.4947, 0.9337], ["Zr", 0.0982, 0.0713, 0.313], ["O", 0.0806, 0.847, 0.955], ["O", 0.7312, 0.3728, 0.2933], ["O", 0.6775, 0.8875, 0.9349], ["O", 0.0122, 0.535, 0.9097], ["Zr", 0.2107, 0.2064, 0.066], ["O", 0.9293, 0.2435, 0.7294], ["Zr", 0.2436, 0.4744, 0.6447], ["O", 0.7724, 0.5453, 0.9826], ["O", 0.2949, 0.5449, 0.2043], ["O", 0.423, 0.1447, 0.4211], ["N", 0.2048, 0.9848, 0.6397], ["O", 0.039, 0.0819, 0.4822], ["Zr", 0.1087, 0.7909, 0.1344], ["Si", 0.3898, 0.2106, 0.2961], ["O", 0.6115, 0.8146, 0.6857], ["Zr", 0.3171, 0.81, 0.357], ["Zr", 0.0397, 0.3377, 0.8412], ["Si", 0.5882, 0.931, 0.0371], ["O", 0.8605, 0.5821, 0.3442], ["O", 0.9151, 0.0317, 0.0226], ["Zr", 0.6763, 0.7459, 0.8325], ["Zr", 0.0442, 0.0234, 0.8955], ["O", 0.3684, 0.1351, 0.7287], ["Zr", 0.7271, 0.0357, 0.596], ["O", 0.5464, 0.9764, 0.5512], ["O", 0.6749, 0.6499, 0.1907], ["Zr", 0.5796, 0.2414, 0.0592], ["Zr", 0.8121, 0.7519, 0.4434], ["O", 0.3318, 0.4002, 0.7858], ["N", 0.8831, 0.1287, 0.2709], ["O", 0.2294, 0.0498, 0.9716], ["Zr", 0.0245, 0.934, 0.6034], ["Si", 0.3282, 0.389, 0.9294], ["O", 0.4465, 0.7016, 0.2726], ["N", 0.9274, 0.3579, 0.4549], ["Si", 0.5226, 0.0423, 0.4196], ["O", 0.6548, 0.5685, 0.7483], ["O", 0.3818, 0.2571, 0.9804], ["Zr", 0.0192, 0.2557, 0.5751], ["Si", 0.0965, 0.6992, 0.4409], ["O", 0.3673, 0.8788, 0.8173], ["Si", 0.2697, 0.4594, 0.3246], ["Zr", 0.6056, 0.7958, 0.2596], ["Zr", 0.7727, 0.5038, 0.1845], ["O", 0.6557, 0.1012, 0.4174], ["O", 0.091, 0.7962, 0.714], ["O", 0.2791, 0.4998, 0.4628], ["O", 0.6205, 0.4175, 0.0941], ["Si", 0.872, 0.5638, 0.8813], ["O", 0.2148, 0.7396, 0.5099], ["O", 0.2764, 0.1464, 0.2326], ["Zr", 0.2759, 0.8211, 0.6714], ["O", 0.7048, 0.3628, 0.6407], ["N", 0.6341, 0.7652, 0.4482], ["O", 0.2415, 0.6351, 0.7462], ["O", 0.0513, 0.1954, 0.9685], ["Si", 0.9162, 0.5042, 0.4548], ["O", 0.5214, 0.052, 0.9899], ["O", 0.5038, 0.1979, 0.2114], ["O", 0.8355, 0.1602, 0.5481], ["O", 0.6099, 0.3206, 0.8823], ["O", 0.2837, 0.8119, 0.1635], ["O", 0.8271, 0.8933, 0.5671], ["O", 0.7364, 0.1784, 0.0815], ["Zr", 0.7574, 0.2612, 0.7853], ["O", 0.6634, 0.9536, 0.1586], ["O", 0.8023, 0.8374, 0.2926], ["O", 0.853, 0.4715, 0.7698], ["O", 0.2214, 0.9527, 0.362], ["O", 0.9518, 0.9971, 0.7501], ["N", 0.1882, 0.3825, 0.9913]]}, "structure_after_r2scan": {"lattice_angstrom": [[11.317, 0.034, 0.073], [0.034, 11.474, 0.193], [0.073, 0.193, 10.733]], "sites_fractional": [["O", 0.0712, 0.6609, 0.104], ["Si", 0.7663, 0.5093, 0.6592], ["Zr", 0.1129, 0.7168, 0.9095], ["O", 0.2754, 0.6975, 0.9638], ["Si", 0.2364, 0.0865, 0.601], ["O", 0.8804, 0.7188, 0.8478], ["N", 0.1225, 0.374, 0.6795], ["Si", 0.562, 0.8138, 0.5766], ["O", 0.9997, 0.7643, 0.5737], ["O", 0.0255, 0.7399, 0.3482], ["Zr", 0.0929, 0.4875, 0.1343], ["O", 0.9341, 0.405, 0.1249], ["O", 0.4256, 0.4825, 0.9992], ["Zr", 0.3912, 0.6668, 0.0997], ["O", 0.9961, 0.9643, 0.248], ["O", 0.1451, 0.4091, 0.295], ["O", 0.8488, 0.3225, 0.9156], ["O", 0.4885, 0.8289, 0.0947], ["O", 0.478, 0.9265, 0.3484], ["Zr", 0.9021, 0.23, 0.0742], ["O", 0.5547, 0.6633, 0.9426], ["O", 0.8237, 0.5701, 0.5307], ["Zr", 0.8245, 0.0019, 0.1857], ["O", 0.1983, 0.1799, 0.4874], ["O", 0.1166, 0.0919, 0.6971], ["O", 0.6611, 0.1013, 0.7699], ["O", 0.4299, 0.7624, 0.5792], ["Zr", 0.7801, 0.2436, 0.402], ["O", 0.0524, 0.5544, 0.4962], ["O", 0.069, 0.1908, 0.174], ["O", 0.3758, 0.3459, 0.3119], ["Zr", 0.3809, 0.0594, 0.8491], ["Zr", 0.5996, 0.4898, 0.925], ["Zr", 0.1114, 0.0848, 0.3249], ["O", 0.0716, 0.8689, 0.0075], ["O", 0.711, 0.3852, 0.3248], ["O", 0.677, 0.8872, 0.9542], ["O", 0.0188, 0.5426, 0.9188], ["Zr", 0.2062, 0.208, 0.0521], ["O", 0.9378, 0.2485, 0.7304], ["Zr", 0.2393, 0.4997, 0.6435], ["O", 0.7742, 0.5609, 0.9731], ["O", 0.2941, 0.5413, 0.2051], ["O", 0.4278, 0.1366, 0.4215], ["N", 0.2281, 0.9447, 0.5576], ["O", 0.0022, 0.0793, 0.4802], ["Zr", 0.0967, 0.8244, 0.1922], ["Si", 0.3978, 0.2104, 0.2919], ["O", 0.6428, 0.8257, 0.7017], ["Zr", 0.3311, 0.8168, 0.3665], ["Zr", 0.027, 0.3627, 0.8399], ["Si", 0.574, 0.9342, 0.0464], ["O", 0.8964, 0.5531, 0.3094], ["O", 0.9195, 0.0449, 0.0277], ["Zr", 0.6914, 0.7443, 0.8615], ["Zr", 0.041, 0.0165, 0.8893], ["O", 0.3469, 0.1297, 0.6822], ["Zr", 0.7158, 0.0194, 0.6217], ["O", 0.537, 0.9628, 0.5689], ["O", 0.6692, 0.6379, 0.1971], ["Zr", 0.5798, 0.2312, 0.036], ["Zr", 0.8331, 0.7673, 0.446], ["O", 0.3453, 0.4389, 0.7819], ["N", 0.844, 0.1601, 0.2554], ["O", 0.229, 0.0619, 0.9461], ["Zr", 0.0139, 0.9438, 0.6146], ["Si", 0.3329, 0.3981, 0.928], ["O", 0.4505, 0.7021, 0.2965], ["N", 0.9279, 0.3487, 0.4613], ["Si", 0.5242, 0.0332, 0.4303], ["O", 0.6744, 0.5818, 0.745], ["O", 0.3775, 0.258, 0.9574], ["Zr", 0.0346, 0.2477, 0.5747], ["Si", 0.082, 0.6929, 0.4776], ["O", 0.3749, 0.9012, 0.7985], ["Si", 0.2801, 0.4499, 0.3259], ["Zr", 0.6097, 0.7857, 0.2695], ["Zr", 0.7644, 0.4937, 0.1913], ["O", 0.6572, 0.0837, 0.429], ["O", 0.1164, 0.8653, 0.7796], ["O", 0.2961, 0.4898, 0.4672], ["O", 0.6412, 0.3987, 0.0827], ["Si", 0.8857, 0.5803, 0.8777], ["O", 0.2209, 0.7171, 0.4893], ["O", 0.2814, 0.1575, 0.226], ["Zr", 0.2766, 0.8135, 0.6789], ["O", 0.719, 0.3819, 0.6375], ["N", 0.6513, 0.7688, 0.4619], ["O", 0.1924, 0.6508, 0.733], ["O", 0.054, 0.2048, 0.9382], ["Si", 0.9289, 0.4931, 0.4431], ["O", 0.5092, 0.0507, 0.988], ["O", 0.5118, 0.1967, 0.2036], ["O", 0.7927, 0.1698, 0.5857], ["O", 0.6023, 0.3252, 0.8607], ["O", 0.2667, 0.7682, 0.1979], ["O", 0.842, 0.9149, 0.5382], ["O", 0.7308, 0.1575, 0.0451], ["Zr", 0.7549, 0.2506, 0.7649], ["O", 0.644, 0.9566, 0.1751], ["O", 0.8019, 0.83, 0.2777], ["O", 0.8836, 0.5008, 0.7524], ["O", 0.2067, 0.939, 0.3004], ["O", 0.9134, 0.9909, 0.7593], ["N", 0.1911, 0.3898, 0.9927]]}, "run_times": ["r²SCAN and HSE06 on the channel's crystal in our DFT code (8 atoms): 8 s on 16 vCPUs (Intel Xeon).", "melt, quench and vibrations of the glass with PET-MAD, 6 runs (105 atoms): 953 to 1,936 s each on 4 vCPUs (AMD EPYC, Intel Xeon).", "r²SCAN relaxation of the glass in our DFT code, 6 runs (105 atoms): 197 to 907 s each on 16 vCPUs (AMD EPYC, Intel Xeon).", "levels of the glass in our DFT code, once with HSE06 and twice with dielectric-dependent PBE0, 6 runs (105 atoms): 199 to 550 s each on 16 vCPUs (AMD EPYC, Intel Xeon).", "melt and quench of the insulator on the channel with PET-MAD, 10 runs (278 atoms): 1,479 to 4,851 s each on 16 vCPUs (AMD EPYC).", "r²SCAN relaxation of the stack in our DFT code, 10 runs (374 atoms): 189 to 527 s each on 16 vCPUs (AMD EPYC, Intel Xeon)."]}